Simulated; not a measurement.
{"material": "A free film of wurtzite (P6₃mc) AlN with (0001) faces, 6 layers of cations thick, in a 2×2 cell, at its crystal's own lattice, with 1 × (OH⁻ added on the polarisation's positive face and H⁺ added on its negative one) in the cell", "series": ["A free film of wurtzite (P6₃mc) AlN with (0001) faces, 6 layers of cations thick, in a 2×2 cell, at its crystal's own lattice. What changes is what cancels the polarisation's bound charge.", "A free film of wurtzite (P6₃mc) AlN with (0001) faces, 6 layers of cations thick, in a 2×2 cell, at its crystal's own lattice, with n × (OH⁻ added on the polarisation's positive face and H⁺ added on its negative one) in the cell. What changes is the number n.", "A free film of a compound in the phase wurtzite (P6₃mc) with (0001) faces, 6 layers of cations thick, in a 2×2 cell, at its crystal's own lattice, with 1 × (OH⁻ added on the polarisation's positive face and H⁺ added on its negative one) in the cell. What changes is the compound."], "method": "Plane-wave PAW DFT in VASP 6.6.1, with static nuclei and a 600 eV cutoff, on a neutral periodic film of Al24N24H2O with 14 Å of vacuum and a dipole correction. It was cut from the crystal's r²SCAN+rVV10 structure (indexed on a cell of 3.102, 3.102 and 4.970 Å at 90.0°, 90.0° and 120.0°), with a face of 6.203 × 6.203 Å at 60.0°. Energies are on a 3×3 k-mesh. There is no vibrational energy, substrate or electrode. The learned potential PET-MAD, with an electrostatic term of ours, relaxed 892 arrangements of a face on 1 cut of the crystal, with the inside held, and then 30 whole films. It also relaxed 3 starts made from the forms that like films take at another thickness or strain, in a smaller cell or in a like compound. With steps from PET-MAD, r²SCAN+rVV10 relaxed 3 structures, and this is the lowest that keeps the phase. The others ended -2.44 and -2.44 eV from it. One that only DFT keeps may have little or no barrier against leaving its phase. No larger cell was searched, and no other phase unless this film or a like one fell into it. Its cations were cut only as they can be in the face's smallest cell. Every atom was free, with no symmetry. The other functionals' values are single points on that structure and on its crystal's. By our own marks, a film keeps its phase if at most a twentieth of its middle layers' bonds break, as few are new, and as vectors they lie within 0.28 Å of the crystal's on average. A bond that moves by over 1.2 Å counts as broken.", "known_errors": ["We have no measured energy for this sort of ending.", "The crystals' ionisation energies in HSE06, one-shot or self-consistent, against 9 from photoemission on oxides and GaN: 7% off on average (our mark is 10%), and 3 are too large in size; the changes between them are 71% off (mark 50%), and 24 of 27 go the right way. This missed our marks.", "A search with twice the effort, from another seed, found a lower form, by over 0.02 J/m², in 3 of 34 films with an ending or moved ions that keep their phase. The largest gain was 0.09 J/m², or 8% of their mean surface energy.", "The records give the forms so found, but a film with no such start may have missed as much.", "With hydrogen on the faces, the levels depend on which of several nearly tied arrangements is lowest. In 33 of our first 94 watered films with several forms, those within 0.1 eV of each other differed by over 0.5 eV in the vacuum's step, and by up to 1.9 eV, or 30% of an ionisation energy.", "In PBEsol, Quantum ESPRESSO's energies for each area differ from VASP's by 1.1% on average, in 82 of our bare films.", "On average over the 39 of our bare AlN films that had both, one-shot HSE06 differs from self-consistent HSE06 by 0.2% in the energy for each area, +0.12 eV (+1.9%) in the ionisation energy and +0.01 eV (+0.3%) in the gap."], "doubts": ["Some of these results are doubtful; see the notes after them."], "thickness_at_the_crystal's_density_nm": 1.49, "r²SCAN+rVV10_phase": "Of the 48 bonds that its middle has as cut, it has broken 1, and it has made 2 new. As vectors they lie 0.26 Å from the crystal's. The coordination there is 3.7. So it keeps its phase. It is only metastable, as another film that was found lies 2.44 eV a cell (102 meV per cation) lower in r²SCAN+rVV10, at the same lattice. Of the 48 bonds that that one's middle has as cut, it has broken 6, and it has made 3 new. As vectors they lie 0.39 Å from the crystal's. The coordination there is 3.9. So it has left its phase, as it was cut. Of the compound's crystals that we calculated, each turned and strained to fit, the nearest to its middle is layered hexagonal (P6₃/mmc), with the atoms a root-mean-square 0.25 Å off, and the next is wurtzite (P6₃mc), at 0.32 Å. That is no close fit.", "energies": {"about": "The film's energy over that of its crystal and the gases, for the area of its two faces, so it's their mean. The cell takes up 1 H2O, as free molecules at 0 K.", "excess_energy_J_per_m2": {"r²SCAN+rVV10": 2.471, "r²SCAN": 2.318, "PBEsol": 2.225, "LDA": 2.191, "spread_as_percent_of_the_main_value": 11}, "the_compound's_usual_phase": "wurtzite (P6₃mc)", "the_film's_energy_over_that_phase's_crystal_and_the_gases_meV_per_cation": {"r²SCAN+rVV10": 428.4, "r²SCAN": 401.7, "PBEsol": 385.7, "LDA": 379.9}, "energy_of_the_change_from_the_bare_film_eV": {"for": "each pair of charges", "r²SCAN+rVV10": -6.37, "r²SCAN": -6.296, "PBEsol": -5.768, "LDA": -6.32, "methods_agree_on_the_sign": "yes"}}, "r²SCAN+rVV10_stress": {"about": "The film's stress beyond its crystal's, as the mean of its two faces. It's positive where a face would shrink, and x is along the cell's first axis.", "excess_stress_N_per_m": {"xx": -6.64, "yy": -6.62, "xy": 0.0}}, "r²SCAN+rVV10_polarisation": {"the_crystal's_bound_charge_by_formal_charges": "2.84 e on each face of the cell (136 μC/cm²), positive on the top", "opposite_charge_of_the_moved_ions_e": 1, "cations'_mean_shift_against_the_anions_along_x_y_and_the_normal_A": {"in_the_crystal": [0.0, 0.0, 0.588], "in_the_film's_middle": [0.0, 0.0, 0.282]}, "about_that_shift": "The film's is the crystal's, plus the mean change in each middle cation's offset from the centre of the 5 anions that are its nearest in the unstrained crystal.", "that_shift_in_the_middle_along_the_crystal's_as_percent_of_it": 48}, "levels_eV": {"the_top's_vacuum_over_the_bottom's": {"r²SCAN+rVV10": -3.46, "r²SCAN": -3.53, "PBEsol": -3.24, "LDA": -3.32}, "a_triplet's_energy_over_this_state_in_r²SCAN+rVV10": "about 2.7. "}, "r²SCAN+rVV10_structure": {"about": "Coordinations are Hoppe's effective ones, with their weighted bond lengths. An anion's charge is Bader's, with its hydrogens'. A face's anions are those down to 1.2 Å under its outer layer of cations.", "space_group_within_0.05_A": "Cm", "its_cut_leaves_two_like_faces": false, "the_crystal": {"coordination": 4.0, "bond_A": 1.888, "bader_charge_e": 2.42, "anions": ["8 N on 4 cations at 1.89 Å, -2.42 e"]}, "layers_of_cations_from_the_top": {"coordination": [3.7, 3.8, 3.8, 3.6, 3.7, 3.7], "bond_A": [1.899, 1.865, 1.855, 1.844, 1.843, 1.841], "bader_charge_e": [2.38, 2.43, 2.42, 2.42, 2.43, 2.42]}, "spacings_between_them_A": [2.451, 2.594, 2.322, 2.38, 2.286], "their_changes_from_the_crystal's_percent": [-1.4, 4.4, -6.5, -4.2, -8.0], "each_face's_anions_and_any_foreign_ones_inside": {"top": ["4 N on 4 cations at 1.91 Å, -2.42 e", "1 NH on 3 cations at 2.01 Å, -1.62 e"], "bottom": ["2 N on 3 cations at 1.79 Å, -2.33 e", "1 N on 4 cations at 1.91 Å, -2.38 e", "1 NH on 3 cations at 1.89 Å, -1.63 e"], "inside": ["1 O on 4 cations at 1.92 Å, -1.75 e"]}, "cell_A": [[6.203, 0.0, 0.0], [3.102, 5.372, 0.0], [0.0, 0.0, 30.0]], "fractional_positions": {"H": "0.9997 0.4995 0.7664; 0.6656 0.1671 0.2336", "N": "0.9995 0.4995 0.7326; 0.3328 0.8331 0.6837; 0.8326 0.8334 0.6669; 0.8328 0.3332 0.6668; 0.3326 0.3332 0.6668; 0.6569 0.6713 0.5890; 0.1706 0.6713 0.5890; 0.1709 0.1569 0.5889; 0.3294 0.3351 0.5106; 0.8340 0.3350 0.5105; 0.8340 0.8307 0.5105; 0.3330 0.8327 0.5065; 0.6671 0.1652 0.4367; 0.6670 0.6664 0.4288; 0.1655 0.6669 0.4285; 0.1667 0.1650 0.4283; 0.3359 0.8290 0.3533; 0.3441 0.3289 0.3533; 0.8256 0.3299 0.3529; 0.8280 0.8419 0.3521; 0.1666 0.1662 0.2824; 0.1666 0.6660 0.2778; 0.6667 0.6661 0.2764; 0.6669 0.1658 0.2678", "Al": "0.6979 0.6505 0.6927; 0.1502 0.6505 0.6927; 0.1502 0.1983 0.6927; 0.6659 0.1668 0.6687; 0.3327 0.8333 0.6113; 0.8386 0.8216 0.6031; 0.8389 0.3387 0.6029; 0.3214 0.3387 0.6028; 0.6592 0.6698 0.5237; 0.1698 0.6697 0.5236; 0.1695 0.1599 0.5232; 0.6649 0.1680 0.5037; 0.8407 0.8183 0.4426; 0.8416 0.3385 0.4411; 0.3324 0.8337 0.4407; 0.3191 0.3387 0.4403; 0.6678 0.1646 0.3685; 0.6663 0.6666 0.3618; 0.1664 0.6669 0.3607; 0.1673 0.1642 0.3562; 0.3309 0.3359 0.2861; 0.8322 0.3370 0.2859; 0.8352 0.8277 0.2855; 0.3354 0.8298 0.2850", "O": "0.6664 0.1663 0.5980"}}, "notes_on_the_results": {"doubts": ["The gap of the film is closed in r²SCAN+rVV10, so electrons may have moved between its faces or into empty states. Its k-mesh is then too coarse, so its energies and the vacuum's step are unsure, and no band edge is given.", "By formal charges, the crystal's polarisation and any moved ions leave over 11 μC/cm² on each face. So its energy and stress include those of the field and the changed polarisation throughout it, and aren't its faces' own.", "Any faces with which it leaves its phase are passed over, so its faces needn't be those that it has at other thicknesses.", "The bare film that its change counts from is only metastable, 0.69 J/m² over one that has left the phase, in r²SCAN+rVV10.", "No barrier towards the lower film was calculated, so this one may only rest on a shoulder on the way there."]}, "run_times": ["a crystal's r²SCAN+rVV10 relaxation in VASP, with steps from PET-MAD, 4 runs (2 to 4 atoms): 84 to 162 s each on 8 vCPUs (AMD EPYC).", "a search of the faces with the learned potential PET-MAD, 5 runs (12 to 51 atoms): 251 to 740 s each on 16 vCPUs (AMD EPYC, Intel Xeon).", "a film's r²SCAN+rVV10 relaxation in VASP, with steps from PET-MAD, 9 runs (51 atoms): 667 to 5,754 s each on 16 vCPUs (AMD EPYC, Intel Xeon).", "relaxations with the learned potential PET-MAD, 2 runs (51 atoms): 34 to 61 s each on 8 vCPUs (AMD EPYC, Intel Xeon).", "a film's single points in VASP, in r²SCAN+rVV10, r²SCAN, PBEsol and the LDA, with Bader's charges by critic2 (51 atoms): 2,042 s on 16 vCPUs (Intel Xeon).", "a film's r²SCAN+rVV10 single point in VASP, as a triplet (51 atoms): 956 s on 16 vCPUs (AMD EPYC).", "a crystal's single points in VASP, in r²SCAN+rVV10, r²SCAN, PBEsol and the LDA, with Bader's charges by critic2, 3 runs (4 to 16 atoms): 78 to 229 s each on 8 vCPUs (AMD EPYC).", "a film's r²SCAN+rVV10 relaxation in VASP, with steps from PET-MAD, 2 runs (12 atoms): 295 to 1,958 s each on 8 vCPUs (AMD EPYC).", "a film's single points in VASP, in r²SCAN+rVV10, r²SCAN, PBEsol and the LDA, with Bader's charges by critic2 (12 atoms): 979 s on 8 vCPUs (AMD EPYC).", "a film's r²SCAN+rVV10 single point in VASP, as a triplet (12 atoms): 852 s on 8 vCPUs (AMD EPYC).", "a crystal's r²SCAN+rVV10 relaxation in VASP, with steps from PET-MAD (8 atoms): 309 s on 16 vCPUs (AMD EPYC).", "a molecule's r²SCAN+rVV10 relaxation in VASP, and its single points in the other functionals (3 atoms): 457 s on 16 vCPUs (AMD EPYC).", "a crystal's one-shot HSE06 single point in VASP, after one in r²SCAN+rVV10, 2 runs (4 to 16 atoms): 73 to 93 s each on 8 vCPUs (AMD EPYC)."]}